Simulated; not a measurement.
{"formula": "MgSeO3", "space_group": "Pnma", "property": "vacancy", "of": {"defect": "Se vacancy", "charge": 0}, "method": {"name": "r²SCAN supercell, relaxed in a fixed cell", "program": "dft", "known_error": "In 25 pure metals the vacancy's energy was 0.3 eV from the measured one on average and up to 1.1 eV off, and five vacancies other than O's in compounds with a gap were 0.2 to 1.1 eV too low; no alloy or metallic compound was checked, and of magnetic compounds only two oxides, whose O vacancies were 0.3 and 0.9 eV too high."}, "notes": ["It is in a supercell of 80 atoms that repeats every 10.0 Å.", "In the compound the chemical potential of Se is at most its element's, and wherever it is lower, the vacancy costs less by as much.", "Only the neutral defect was calculated, though in a crystal with a gap a charged one may cost less.", "The remaining notes are on the crystal's structure and ground state.", "A real form can lie above another if it is made at high pressure or temperature. DFT can also misrank two forms, as r²SCAN puts rutile above anatase, and hcp Co above bcc.", "The gap in r²SCAN is typically 20 to 30% too narrow, by our tests."], "caution": "Some of these results are doubtful; see the notes after them.", "structure": {"cell": {"a": 5.933, "b": 7.663, "c": 5.004}, "sites": [["Mg", "4a", 0, 0, 0], ["Se", "4c", 0.0224, 0.25, 0.4819], ["O", "4c", 0.0691, 0.25, 0.8208], ["O", "8d", 0.1825, 0.0787, 0.3619]], "relaxed_in": "r²SCAN", "starting_structure": "a calculated one from the Materials Project"}, "values": {"formation_energy_with_its_atom_put_in_its_element_eV": 5.17, "element_as": "trigonal Se (space group P3_121)", "change_of_net_moment_muB": 0.0}, "ground_state": {"method": "r²SCAN", "program": "dft", "energy_above_hull_meV_per_atom": 37, "magnetic_order": "none"}, "notes_on_the_results": {"notes": ["Those differ slightly, which adds to the error of any difference between the runs, and can by itself fail a check.", "With no atom moved, it would take 10.68 eV in a run without spin, and perhaps far less with spin.", "Relaxing moves the nearest atoms: 3 O by 0.01 to 1.21 Å inwards. That counts only the distance from the site, and the whole move is up to 1.76 Å. The distances that shorten by 0.4 Å or more, to under 3.6 Å, are 2 O–O from 2.73 to 1.45 Å, 2 Mg–O from 4.55 to 2.96 Å, 2 Mg–O from 3.58 to 2.98 Å, 1 O–Se from 4.83 to 3.37 Å, 2 O–O from 4.32 to 3.28 Å and 1 O–O from 5.00 to 3.32 Å.", "The crystal's gap in r²SCAN is 4.66 eV, and the vacancy leaves 2.0 electrons in it, about 0.9 eV above the valence band. Further filled levels lie up to about 0.1 eV above the valence band.", "A learned potential (PET-OMat) gave DFT its first guess. It also pushed the atoms around this vacancy to look for other minima, and the lowest that it reached in that way led DFT to a higher form. Four further starting structures for DFT had a new bond between two of the vacancy's anions, or one anion moved into the empty site. One of the second kind gave the lowest form. Also relaxed: the same site from a pushed guess, 0.25 eV higher (its largest move is O's 1.57 Å, its shortest new contact is O–O at 1.45 Å and its highest filled level lies about 1.3 eV above the valence band); the same site from a starting structure with bonded anions, 0.66 eV higher (its largest move is O's 0.66 Å, its shortest new contact is O–O at 1.33 Å and its highest filled level lies about 0.4 eV above the valence band); the same site from the undistorted crystal, 0.95 eV higher (its largest move is O's 1.08 Å, its shortest new contact is O–O at 1.51 Å and its highest filled level lies about 1.1 eV above the valence band).", "The remaining notes are on the crystal's structure and ground state.", "The crystal lies 37 meV per atom above another structure of this formula, one built by analogy with a form of NiSeO₃, in space group C2/c."]}, "run_times": {"this_property": ["The learned potential PET-OMat, relaxations of a supercell with a vacancy (79 atoms, 1 defect position): 58 s on 16 vCPUs (AMD EPYC).", "r²SCAN relaxation in a fixed cell, 8 runs (8 k-points): from 30 s (80 atoms, 5 steps) to 68 s (79 atoms, spin-polarised, 6 steps) on 16 vCPUs (AMD EPYC), summing to 6.4 min.", "r²SCAN single point, 13 runs (79 atoms): from 19 s (8 k-points) to 51 s (3×3×3 k-mesh) on 16 vCPUs (AMD EPYC), summing to 7.5 min.", "r²SCAN single point, 2 runs (20 atoms): 10 s (32 k-points) and 19 s (108 k-points) on 4 vCPUs (AMD EPYC).", "r²SCAN single point (79 atoms, 8 k-points, spin-polarised): 7.3 min on 16 vCPUs (AMD EPYC).", "Together these used 6.0 vCPU-hours.", "Its runs, timed or not, include those on the perfect crystal, but not any shared ones behind its element's energy."]}}